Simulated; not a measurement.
{"formula": "SnAsTe3", "space_group": "R3m", "property": "orbital make-up of the electronic states", "method": {"name": "r²SCAN+rVV10, with Löwdin's projections of the states", "program": "our DFT code", "known_error": "In our tests on 61 crystals, our DFT code and VASP agreed within 0.05 eV on a centre and 1 point on a share nine times in ten, but another choice of orbitals often changes a share by 10 to 60% of itself, and typically moves a centre by 0.1 eV, or by 0.3 for an early metal's d and 0.7 for a metal's p."}, "notes": ["Our DFT code projects the states on free atoms' orbitals, made orthogonal by Löwdin's method, and our own script averages over energy, so counts and shares are approximate.", "A shell's centre is the mean energy of the middle 80% of its filled states, over all its element's atoms, and its marks are the means around their 10% and 90% points. Its count includes its share of the bonds, so a formally empty shell has one too.", "Energies are from the Fermi level, and states are counted down to −17 eV. A shell may have gaps between its marks, so its centre is a mean and needn't be a level. Weight in a distant band can pull a mark far out, and the centre too.", "Densities of states are of both spins, and are converged to about 5%, except beside narrow peaks and in dips. Those at the Fermi level are averaged over about 0.1 eV, so beside a steep edge they take in its tail.", "The rest of the states lies in shells that aren't named, such as most elements' outer s, or in no orbital, as between the atoms.", "These states are calculated without spin–orbit coupling, which would split Sn 5p and Te 5p."], "values": {"filled_shells": {"Sn 5s": {"electrons_per_atom": 1.6, "centre_eV": -6.78, "lower_mark_eV": -11.0, "upper_mark_eV": -1.2}, "Sn 5p": {"electrons_per_atom": 2.2, "centre_eV": -4.21, "lower_mark_eV": null, "upper_mark_eV": -1.5}, "As 4s": {"electrons_per_atom": 1.9, "centre_eV": -10.73, "lower_mark_eV": -13.5, "upper_mark_eV": -3.3}, "As 4p": {"electrons_per_atom": 3.0, "centre_eV": -4.04, "lower_mark_eV": -9.1, "upper_mark_eV": -1.9}, "Te 5s": {"electrons_per_atom": 1.8, "centre_eV": -11.1, "lower_mark_eV": -12.8, "upper_mark_eV": -6.6}, "Te 5p": {"electrons_per_atom": 4.1, "centre_eV": -2.68, "lower_mark_eV": -6.1, "upper_mark_eV": -0.7}}, "states_at_the_fermi_level_per_eV_per_atom": 0.47, "mean_states_per_eV_per_atom_in_ranges_from_the_fermi_level": {"−1.5 to 0 eV": 0.63, "−0.3 to 0 eV": 0.48, "0 to 0.3 eV": 0.38, "0 to 1.5 eV": 0.25}, "shares_at_the_fermi_level_percent": {"Te 5p": 67, "Sn 5s": 17, "As 4p": 5, "Sn 5p": 4, "As 4s": 3, "Te 5s": 1, "the rest": 3}, "states_at_the_fermi_level_per_eV_per_atom_of_its_element": {"Sn 5s": 0.39, "Sn 5p": 0.1, "As 4s": 0.06, "As 4p": 0.13, "Te 5s": 0.008, "Te 5p": 0.52}}, "structure": {"cell": {"a": 4.131, "c": 30.296}, "sites": [["Sn", "3a", 0, 0, 0], ["As", "3a", 0, 0, 0.2061], ["Te", "3a", 0, 0, 0.3897], ["Te", "3a", 0, 0, 0.5995], ["Te", "3a", 0, 0, 0.8213]], "relaxed_in": "r²SCAN+rVV10", "starting_structure": "a calculated one, made by putting other elements into a structure from the Materials Project or the Crystallography Open Database and relaxing it with the learned potential PET-OMat"}, "ground_state": {"method": "r²SCAN+rVV10", "program": "our DFT code", "energy_above_hull_meV_per_atom": 26, "magnetic_order": "none"}, "notes_on_the_results": {"notes": ["Part of Sn 5p lies far down, among the s bands, which pull its lower mark down to −11.5 eV, so that isn't given as a value.", "Within 1.5 eV of the Fermi level the density of states, per eV and atom and averaged over about 0.1 eV, is highest (0.89) at the upper end of that range. Unaveraged, it is under 0.002, as in a gap or a very light band, from about +0.83 to +1.03 eV."]}, "run_times": {"this_property": ["Our DFT code, r²SCAN+rVV10 single point with density of states (5 atoms, 10×10×10 k-mesh, 19×19×19 k-mesh for the density of states): 51 s on 16 vCPUs (AMD EPYC)."]}}